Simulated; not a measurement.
{"formula": "PbMnInBr5", "space_group": "C2/c", "property": "band gap", "method": {"name": "HSE06, without phonons or spin–orbit coupling, but for the values that name the coupling", "program": "dft", "known_error": "In our tests on 44 magnetic insulators of 3d metals, HSE06 missed the measured gap, mostly an edge of absorption, by 0.7 eV on average, and was usually too wide."}, "notes": ["HSE06's band edges were sought on its k-mesh, at points where the ground state's bands lie at or near their edges, and where its own levels pointed to a narrower gap. So a place that symmetry doesn't fix is usually taken from those bands, and is only rough.", "Excitations within a partly filled d shell can absorb light far below this gap.", "That is with the moments along c, and is only an estimate, since a magnet's band edges may be other states in the two methods.", "Coordinates of k are in the reciprocal axes of the conventional cell.", "The remaining notes are on the crystal's structure and ground state.", "r²SCAN+U+rVV10 can choose the wrong magnetic order, or give one to a crystal that really has none."], "values": {"band_gap_eV": 3.71, "gap_type": "indirect", "valence_top_at": "near k = (0, 0.4, 0)", "conduction_bottom_at": "zone-boundary point k = (0.5, 0.5, −0.5)", "least_direct_gap_eV": 3.8, "least_direct_gap_at": "near k = (0.39, 0.45, −0.41)", "band_gap_with_spin_orbit_eV": 3.26, "sizes_of_the_largest_moments_within_atomic_spheres_μB": {"Mn": 4.43}}, "structure": {"cell": {"a": 9.375, "b": 12.77, "c": 10.219, "beta": 112.75}, "sites": [["Pb", "4a", 0, 0, 0], ["Mn", "4e", 0, 0.3199, 0.25], ["In", "4e", 0, 0.6464, 0.25], ["Br", "4e", 0, 0.888, 0.25], ["Br", "8f", 0.1377, 0.2094, 0.1321], ["Br", "8f", 0.1733, 0.4286, 0.4574]], "relaxed_in": "r²SCAN+U+rVV10 (U = 1.7 eV on Mn)", "starting_structure": "a calculated one from the Alexandria database"}, "ground_state": {"method": "r²SCAN+U+rVV10", "program": "dft", "energy_above_hull_meV_per_atom": 87, "band_gap_eV": 3.2, "band_gap_with_spin_orbit_eV": 2.76, "magnetic_order": "antiferromagnetic"}, "notes_on_the_results": {"notes": ["The gap with spin–orbit coupling is HSE06's, less the 0.45 eV that the coupling takes from the gap in r²SCAN+U+rVV10 on this structure."]}, "run_times": {"this_property": ["HSE06 single point with band energies (16 atoms, 12 k-points, bands at 7 k-points, spin-polarised): 54 s on 16 vCPUs (Intel Xeon)."]}}